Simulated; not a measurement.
{"formula": "MoRhPt", "space_group": "Imm2", "property": "relaxed structure and formation energy", "method": {"name": "r²SCAN", "program": "dft", "known_error": "On alloys and other crystals with few anions or none in our tests, it missed measured formation enthalpies by 0.05 eV per atom and volumes by 1.5% on average. Its competing phases and elements may have used any of our builds. Put on one zero, their energies agreed within 0.13 meV per atom in nine of ten, but about one magnetic run in fifty ended in another state."}, "notes": ["A learned potential took the relaxation's first steps, and DFT finished it. No distortion of lower symmetry was looked for, except any that an order of spins or orbitals brings, so the crystal may be unstable against one.", "The values with spin–orbit coupling rest on a further run, with no atom moved. All the others leave it out.", "The hull is built from a list of measured and predicted phases of these elements, in the same method. Most of those were relaxed by a learned potential and then loosely by DFT, which in a few left the potential's cell as it was.", "In our tests the cohesive energies of 22 transition metals missed by 0.4 eV per atom on average, and a compound carries its elements' errors in proportion.", "The states at the Fermi level are averaged over about 0.1 eV.", "The formation energy is relative to bcc Mo, fcc Rh and fcc Pt.", "Our list of phases has no other structure of this formula, so none was compared."], "values": {"formation_energy_eV_per_atom": -0.321, "energy_above_hull_meV_per_atom": 1, "cohesive_energy_eV_per_atom": 5.91, "band_gap_eV": 0.0, "states_at_fermi_level_per_eV_per_atom": 0.59, "unenhanced_sommerfeld_coefficient_mJ_per_K2_per_mol_of_atoms": 1.39, "density_g_per_cm3": 14.86, "volume_Å3_per_atom": 14.67, "magnetic_order": "none", "formation_energy_with_spin_orbit_eV_per_atom": -0.315, "band_gap_with_spin_orbit_eV": 0.0, "states_at_fermi_level_with_spin_orbit_per_eV_per_atom": 0.61, "dimensions_of_bonding": 3, "is_polar": true, "nearest_neighbours_Å": {"Mo–Rh": 2.71, "Rh–Pt": 2.72}, "neighbours": {"Mo": "5 Rh (4 at 2.71 and 1 at 2.83 Å), 2 Mo at 2.73 Å and 5 Pt (1 at 2.74 and 4 at 2.76 Å) [cuboctahedron]", "Rh": "5 Mo (4 at 2.71 and 1 at 2.83 Å), 5 Pt (1 at 2.72 and 4 at 2.77 Å) and 2 Rh at 2.73 Å [cuboctahedron]", "Pt": "5 Rh (1 at 2.72 and 4 at 2.77 Å), 2 Pt at 2.73 Å and 5 Mo (1 at 2.74 and 4 at 2.76 Å) [cuboctahedron]"}, "lowest_mixture_of_other_formulas": [{"formula": "MoRh3", "space_group": "P6_3/mmc", "share_of_atoms": 0.444, "formation_energy_eV_per_atom": -0.262, "structure_is_from": "the Materials Project"}, {"formula": "MoPt2", "space_group": "Immm", "share_of_atoms": 0.333, "formation_energy_eV_per_atom": -0.387, "structure_is_from": "the Materials Project"}, {"formula": "MoPt", "space_group": "Pmma", "share_of_atoms": 0.222, "formation_energy_eV_per_atom": -0.348, "structure_is_from": "the Materials Project"}], "energy_above_that_mixture_meV_per_atom": 1}, "structure": {"cell": {"a": 2.731, "b": 3.887, "c": 8.294}, "sites": [["Mo", "2a", 0, 0, 0], ["Rh", "2a", 0, 0, 0.3414], ["Pt", "2a", 0, 0, 0.6692]], "relaxed_in": "r²SCAN", "before_relaxation": {"source": "a calculated one from the Alexandria database", "space_group": "Imm2", "cell": {"a": 2.753, "b": 3.919, "c": 8.352}, "sites": [["Mo", "2a", 0, 0, 0], ["Rh", "2a", 0, 0, 0.3407], ["Pt", "2a", 0, 0, 0.6687]]}}, "notes_on_the_results": {"notes": ["The relaxed crystal is itself among the listed phases, one from Alexandria.", "No lower state came from starting with parallel or opposed spins."]}, "run_times": {"relaxation_and_ground_state": ["The learned potential PET-MAD, first guess at the structure, which DFT may not use (3 atoms): 15 s on 4 vCPUs (AMD EPYC).", "r²SCAN single point, 11 runs: from 7 s (3 atoms, 192 k-points, spin-polarised) to 27 s (6 atoms, 512 k-points, spin-polarised, light settings) on 4 vCPUs (AMD EPYC), summing to 2.7 min.", "r²SCAN relaxation (3 atoms, 960 k-points, 6 steps): 19 s on 4 vCPUs (AMD EPYC).", "r²SCAN relaxation (3 atoms, 4,608 k-points, 4 steps): 13 s on 16 vCPUs (AMD EPYC).", "r²SCAN single point with band energies (3 atoms, 960 k-points, bands at 711 k-points): 19 s on 4 vCPUs (AMD EPYC).", "r²SCAN single point with density of states (3 atoms, 3,087 k-points): 23 s on 4 vCPUs (AMD EPYC).", "r²SCAN+SOC single point with density of states (3 atoms, 3,087 k-points): 20 s on 16 vCPUs (AMD EPYC).", "Together these used 25 vCPU-minutes."]}}